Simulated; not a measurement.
{"title": "On HfF₄(100), Hacac hands one acac to one Hf atom, and leaves with one of the surface's halogen atoms", "sort": "barrier of a ligand exchange", "process": "A model of a step in thermal atomic layer etching. Materials and reagents are varied systematically, so this pair needn't be a known or workable etch.", "equation": "F* + Hacac → acac* + HF", "notation": "A star marks what is bound to the surface. Each gas is the one written molecule, though some would condense or form dimers, as those of Al and Ga do strongly. acac is acetylacetonate.", "surface": "HfF₄(100). The reacting atom is one of the top Hf atoms, chosen for its low coordination. It starts with 6 F as neighbours, of which 1 F is terminal. Only paths that hand the ligand to that atom were searched.", "series": [{"series": "On fluorides and fluorinated surfaces, Hacac hands one acac to a metal atom, and leaves with one of the surface's halogen atoms", "what_changes": "the surface", "here": "HfF₄(100)"}, {"series": "On surfaces of HfF₄, Hacac hands one acac to a metal atom, and leaves with one of the surface's halogen atoms", "what_changes": "the face or the site", "here": "HfF₄(100)"}, {"series": "On HfF₄(100), a reagent hands one acac to one Hf atom, and leaves with one of the surface's halogen atoms", "what_changes": "the reagent", "here": "Hacac"}, {"series": "On HfF₄(100), HL hands one L to one Hf atom, and leaves with one of the surface's halogen atoms", "what_changes": "the ligand L", "here": "acac"}], "method": {"slab": "The slab was cut from the crystal, at r²SCAN+rVV10's lattice, as a stoichiometric and nonpolar one whose ending the learned potential PET-MAD chose. Both its sides were relaxed in r²SCAN+rVV10 before its lowest atoms were held. For this record DFT relaxed all but the 54 held atoms of the slab's 160 (Hf₃₂F₁₂₈), in a periodic cell of 12.51 by 12.51 Å at 104° (1.52 nm²) that is 30 Å high.", "dft": "Plane-wave PAW DFT, with a cutoff of 570 eV (around which the plane waves fade out), the Γ point alone, Gaussian smearing of 0.02 eV and a dipole correction. Each gas is one molecule in a box, at the same cutoff. Structures were converged on r²SCAN+rVV10's own forces, to 0.03 eV/Å unless a doubt says otherwise, by our optimiser, in which a learned potential only chooses the next point. Each energy is then a single point with a search for lower electronic states, magnetic ones included. The values in HSE06-D3(BJ), rev-vdW-DF2, RPBE and ωB97M-V are such single points on r²SCAN+rVV10's structures, and not those methods' own minima or saddles. RPBE has no dispersion term, so can put a state that dispersion binds, as it does a large adsorbed molecule, far too high.", "search": "Paths were searched with the potential PET-MAD (PET-MAD-S 1.6, learned from r²SCAN without spin), with D3(BJ) added. From 30 choices of reacting atoms it relaxed 338 poses with the bonds half made, tried to climb from 50 of them to saddles, and drove the bonds from 20 other starts, and found 21 paths, repeats included. The choices were of these sorts: H goes to a terminal F of the same Hf atom; H goes to a terminal F that isn't bonded to that Hf atom; H goes to a bridging F of the same Hf atom; H goes to a bridging F that isn't bonded to that Hf atom. 2 of the lowest paths were then tried in DFT. The record gives one that runs downhill from the gas if there is one, and otherwise the lowest, preferring those without side reactions. Each saddle has a negative curvature in DFT, and was followed down on both sides. A lower path, or another reaction altogether, may exist. Any barrier between the gas and the path's start wasn't searched for in DFT. Where a path's products lie above its saddle, it was ranked mostly by their energy in the potential. The potential also searched for deeper bound states, from about 30 starts in which the ligand had already passed. In r²SCAN+rVV10, none had a rise to the products over 0.1 eV above the path's largest.", "zero_point_terms": "They are harmonic, from the vibrations of 12 atoms at and around the reacting bonds, with all the others held. None is given for a value whose free molecule isn't wholly among those atoms.", "warnings": "The optimiser's points go through the program's interface for dynamics, which can warn of a trajectory's energy whenever the search jumps to an unrelated structure. A real change of electronic state at a given structure shows against its single point, and is then listed as a doubt."}, "known_errors": ["This sort missed our check against the temperatures at which chlorosilanes begin to exchange Cl for F on fluoride powders, which tests only an order. Over 14 cases, the path's highest point over the free reagent in r²SCAN+rVV10 put 16 of 22 like pairs (73%) in the measured order, where the mark was 75% and chance gives 50%. No other reagent or sort of surface was tested. Si(CH₃)₄, which doesn't react, lay above SiCl₄ on 5 of the 5 fluorides that have both values, where the mark was 5 of 6. No single step's measured barrier was found.", "A search with twice the effort and another seed led DFT to a highest saddle or a product over 0.1 eV lower in 8 of 28 repeated cases (by up to 1.19 eV), and to another sort of outcome in 3. On bare oxides alone, it found a lower one in 4 of 7. A finer k-mesh changed 14 cases' energies by 0.003 eV on average (0.4% of their mean size), and by at most 0.01.", "Molecules and crystals passed our check of the changes between like cases, against measured or tabulated enthalpies, which include the vibrations that these energies lack. r²SCAN+rVV10's mean errors, with their shares of the enthalpies' mean size, were 0.17 eV (5%) for 19 sublimations of halides, 0.10 eV (9%) for 13 gaseous dimers and adducts, 0.31 eV (33%) for 9 gas reactions that each exchange two to four F for Cl (half of it from InF₃ alone) and 0.33 eV (35%) for 4 reactions that form gaseous acetylacetonates. In the first two groups its values mostly lie above the enthalpies. On r²SCAN+rVV10's structures the four shares were 4, 8, 50 and 52% in HSE06-D3(BJ); 11, 10, 39 and 46% in rev-vdW-DF2; 43, 42, 41 and 53% in RPBE; 4, 5, 35 and 24% in ωB97M-V.", "Energies are electronic ones, extrapolated to no smearing, with no zero-point, thermal or entropy terms and no spin–orbit coupling. They hold for this slab and coverage, and the slab's size wasn't varied for this case."], "doubts": ["Some of these results are doubtful; see the notes after them."], "reacting_bonds": {"site_and_mechanism": "H goes to a terminal F of the same Hf atom", "bonds_to_form": ["O162–Hf30", "H161–F148"], "bonds_to_break": ["H161–O168"], "bonds_free_to_break_or_stay": ["F148–Hf30"]}, "outcome": "One saddle was found on the path. The step's largest rise is from the path's start to the products apart.", "values": [{"quantity": "barrier", "definition": "The energy of the saddle less that of the path's start.", "eV": {"r²SCAN+rVV10": 0.64, "HSE06-D3(BJ)": 0.66, "rev-vdW-DF2": 0.6, "RPBE": 0.65, "ωB97M-V": 0.68}, "agreement": "The slab's 4 methods with dispersion span 0.08 eV, or 13% of r²SCAN+rVV10's value.", "zero_point_term_to_add_eV": {"r²SCAN+rVV10": -0.12}}, {"quantity": "saddle's energy from the gas", "definition": "The energy of the saddle less that of the reactants apart. It's negative where the saddle lies below the gas's level.", "eV": {"r²SCAN+rVV10": -1.46, "HSE06-D3(BJ)": -1.24, "rev-vdW-DF2": -1.1, "RPBE": 0.27, "ωB97M-V": -1.49}, "agreement": "The slab's 4 methods with dispersion agree on the sign, and span 0.39 eV, or 27% of r²SCAN+rVV10's value. RPBE, without dispersion, has the opposite sign to r²SCAN+rVV10."}, {"quantity": "reverse barrier", "definition": "The energy of the saddle less that of the path's end.", "eV": {"r²SCAN+rVV10": 0.21, "HSE06-D3(BJ)": 0.22, "rev-vdW-DF2": 0.17, "RPBE": 0.16, "ωB97M-V": 0.27}, "agreement": "The slab's 4 methods with dispersion span 0.10 eV, or 48% of r²SCAN+rVV10's value.", "zero_point_term_to_add_eV": {"r²SCAN+rVV10": -0.07}}, {"quantity": "largest rise", "definition": "Each method's own largest rise from one state to a later one, between the reactants and the products, among the states that it calculated. In r²SCAN+rVV10 it's from the path's start to the products apart.", "eV": {"r²SCAN+rVV10": 0.95, "HSE06-D3(BJ)": 0.76, "rev-vdW-DF2": 0.79, "RPBE": 0.65, "ωB97M-V": 0.9}, "agreement": "The slab's 4 methods with dispersion span 0.19 eV, or 20% of r²SCAN+rVV10's value.", "zero_point_term_to_add_eV": {"r²SCAN+rVV10": -0.13}}, {"quantity": "adsorption energy", "definition": "The energy of the path's start less that of the reactants apart. It's negative where the gas binds, before it reacts. Only places near the reacting sites were searched.", "eV": {"r²SCAN+rVV10": -2.1, "HSE06-D3(BJ)": -1.89, "rev-vdW-DF2": -1.7, "RPBE": -0.38, "ωB97M-V": -2.17}, "agreement": "The slab's 4 methods with dispersion agree on the sign, and span 0.47 eV, or 22% of r²SCAN+rVV10's value. RPBE, without dispersion, has the same sign as r²SCAN+rVV10."}, {"quantity": "reaction energy", "definition": "The energy of the products apart less that of the reactants apart. It's negative where the step releases energy. The surface after was relaxed from this path's end, and may not be in its lowest form.", "eV": {"r²SCAN+rVV10": -1.15, "HSE06-D3(BJ)": -1.14, "rev-vdW-DF2": -0.91, "RPBE": -0.05, "ωB97M-V": -1.27}, "agreement": "The slab's 4 methods with dispersion agree on the sign, and span 0.36 eV, or 31% of r²SCAN+rVV10's value. RPBE, without dispersion, has the same sign as r²SCAN+rVV10."}, {"quantity": "reaction energy before anything leaves", "definition": "The energy of the path's end less that of the reactants apart.", "eV": {"r²SCAN+rVV10": -1.68, "HSE06-D3(BJ)": -1.46, "rev-vdW-DF2": -1.27, "RPBE": 0.11, "ωB97M-V": -1.76}, "agreement": "The slab's 4 methods with dispersion agree on the sign, and span 0.49 eV, or 29% of r²SCAN+rVV10's value. RPBE, without dispersion, has the opposite sign to r²SCAN+rVV10."}, {"quantity": "desorption energy of what leaves", "definition": "The energy of the products apart less that of the path's end. It includes the surface's relaxation afterwards, and no barrier to it was searched for.", "eV": {"r²SCAN+rVV10": 0.53, "HSE06-D3(BJ)": 0.32, "rev-vdW-DF2": 0.36, "RPBE": -0.16, "ωB97M-V": 0.49}, "agreement": "The slab's 4 methods with dispersion agree on the sign, and span 0.21 eV, or 40% of r²SCAN+rVV10's value. RPBE, without dispersion, has the opposite sign to r²SCAN+rVV10.", "zero_point_term_to_add_eV": {"r²SCAN+rVV10": -0.08}}, {"quantity": "reaction energy once the surface has settled", "definition": "The same equation's energy, with the surface after in the lowest form that a separate search found for the ligand on that atom. It was relaxed by DFT, at a cutoff of 570 eV throughout, and no path to it was calculated. This record's doubts don't cover that form.", "eV": {"r²SCAN+rVV10": -1.25, "rev-vdW-DF2": -1.0, "RPBE": -0.09, "HSE06-D3(BJ)": -1.23, "ωB97M-V": -1.35}, "agreement": "The slab's 4 methods with dispersion agree on the sign, and span 0.35 eV, or 28% of r²SCAN+rVV10's value. RPBE, without dispersion, has the same sign as r²SCAN+rVV10."}], "rate_constants": {"about": "log₁₀ of rates in s⁻¹ over one saddle at one site, by harmonic transition-state theory. Each takes its method's energies, and r²SCAN+rVV10's quantum vibrations of the atoms that the zero-point terms cover, with those under 50 cm⁻¹ raised to that. The spread is that of the methods with dispersion. It isn't the whole error, since tunnelling, other paths, anharmonic motion and the other atoms' entropy are left out. None is given where a barrier is too low for the theory, or from a molecule that the method binds by under 3kT. They haven't been checked against measurements, and aren't rates of growth or etching.", "tables": [{"of": "From the path's start over the saddle. The molecule can desorb instead, so this doesn't rank gases by how readily they react. The products lie above this saddle, so the whole step can be far slower.", "rates": [{"celsius": 150, "log10_per_second": {"r²SCAN+rVV10": 6.5, "HSE06-D3(BJ)": 6.3, "rev-vdW-DF2": 6.9, "RPBE": 6.4, "ωB97M-V": 6.0}, "spread_in_decades": 0.9}, {"celsius": 250, "log10_per_second": {"r²SCAN+rVV10": 7.7, "HSE06-D3(BJ)": 7.5, "rev-vdW-DF2": 8.1, "RPBE": 7.6, "ωB97M-V": 7.3}, "spread_in_decades": 0.8}, {"celsius": 350, "log10_per_second": {"r²SCAN+rVV10": 8.6, "HSE06-D3(BJ)": 8.4, "rev-vdW-DF2": 8.9, "RPBE": 8.5, "ωB97M-V": 8.2}, "spread_in_decades": 0.7}]}, {"of": "Backwards from the path's end over the saddle. The molecule can desorb instead, so this doesn't rank gases by how readily they react.", "rates": [{"celsius": 150, "log10_per_second": {"r²SCAN+rVV10": 10.7, "HSE06-D3(BJ)": 10.6, "rev-vdW-DF2": 11.2, "RPBE": null, "ωB97M-V": 10.0}, "spread_in_decades": 1.2}, {"celsius": 250, "log10_per_second": {"r²SCAN+rVV10": 11.0, "HSE06-D3(BJ)": 10.9, "rev-vdW-DF2": 11.4, "RPBE": null, "ωB97M-V": 10.5}, "spread_in_decades": 0.9}, {"celsius": 350, "log10_per_second": {"r²SCAN+rVV10": 11.2, "HSE06-D3(BJ)": 11.1, "rev-vdW-DF2": 11.6, "RPBE": null, "ωB97M-V": 10.7}, "spread_in_decades": 0.9}]}]}, "states": {"about": "All of these are r²SCAN+rVV10's, unless a key names another method. An atom's number is its place in the cell, and a bonded neighbour is any atom within about 1.3 times the sum of the covalent radii, which at a saddle can be a mere contact. Energies count from the surface before the step, with any arriving gas far away. An imaginary wavenumber is from DFT's curvature along a direction that the optimiser's model gave, so its size is a lower limit. Stiff vibrations are the harmonic ones above 1300 cm⁻¹, of the atoms around the reacting bonds alone. A slab's gap and edges are those of the whole thin slab at its k-points, surface states and underside included, so they aren't the material's own. Where a molecule has no bound empty level, its LUMO is a state of its box. The dipole is the whole cell's, and is positive where its positive end is on top.", "in_order": [{"state": "the surface before the step", "is": "a minimum", "lengths_Å": {"F148–Hf30": 1.87}, "bonded_neighbours_Å": {"Hf30": "F148 1.87, F128 2.01, F134 2.02, F117 2.02, F139 2.04, F109 2.11", "F148": "Hf30 1.87"}, "bader_charges_e": {"Hf30": 2.91, "F148": -0.66}, "gap_eV": {"r²SCAN+rVV10": 6.04, "HSE06-D3(BJ)": 7.61}, "band_edges_from_the_vacuum_eV": {"r²SCAN+rVV10": {"highest_filled": -10.82, "lowest_empty": -4.78}, "HSE06-D3(BJ)": {"highest_filled": -11.98, "lowest_empty": -4.38}}, "dipole_e_Å": 0.0}, {"state": "the arriving gas", "is": "a molecule of C₅H₈O₂", "lengths_Å": {"H161–O168": 1.03}, "stiff_vibrations_per_cm": [1336, 1555, 1634, 2609], "bonded_neighbours_Å": {"H161": "O168 1.03", "O162": "C163 1.25", "O168": "H161 1.03, C166 1.31"}, "bader_charges_e": {"H161": 0.64, "O162": -1.2, "O168": -1.2}, "homo_lumo_gap_eV": {"r²SCAN+rVV10": 4.08, "HSE06-D3(BJ)": 4.96}}, {"state": "the path's start", "is": "a minimum", "energy_eV": -2.1, "lengths_Å": {"O162–Hf30": 2.09, "H161–F148": 2.75, "H161–O168": 1.0, "F148–Hf30": 1.9}, "stiff_vibrations_per_cm": [1329, 1509, 1553, 3103], "bonded_neighbours_Å": {"Hf30": "F148 1.90, F117 2.09, F134 2.09, F128 2.14, F139 2.15, F109 2.17, O162 2.09, O168 2.41", "F148": "Hf30 1.90", "H161": "O168 1.00", "O162": "C163 1.27, Hf30 2.09", "O168": "H161 1.00, C166 1.33, Hf30 2.41"}, "bader_charges_e": {"Hf30": 2.92, "F148": -0.69, "H161": 0.68, "O162": -1.24, "O168": -1.23, "sum over the atoms from the gas": 0.19}, "gap_eV": {"r²SCAN+rVV10": 3.83, "HSE06-D3(BJ)": 4.69}, "dipole_e_Å": 1.33, "other_bonds_since_the_reactants": "Hf30–O168 formed"}, {"state": "the saddle", "is": "a saddle", "energy_eV": -1.46, "lengths_Å": {"O162–Hf30": 2.15, "H161–F148": 1.25, "H161–O168": 1.13, "F148–Hf30": 2.13}, "angles_deg": {"F148–Hf30–O162": 121, "O168–H161–F148": 133, "Hf30–F148–H161": 83}, "imaginary_wavenumber_per_cm": 560, "stiff_vibrations_per_cm": [1354, 1548, 1986], "bonded_neighbours_Å": {"Hf30": "F109 2.06, F117 2.06, F134 2.07, F139 2.11, F128 2.11, F148 2.13, O162 2.15, O168 2.17, H161 2.33", "F148": "H161 1.25, Hf30 2.13", "H161": "O168 1.13, F148 1.25, Hf30 2.33", "O162": "C163 1.26, Hf30 2.15", "O168": "H161 1.13, C166 1.33, Hf30 2.17"}, "bader_charges_e": {"Hf30": 2.92, "F148": -0.72, "H161": 0.69, "O162": -1.23, "O168": -1.26}, "gap_eV": {"r²SCAN+rVV10": 3.91, "HSE06-D3(BJ)": 4.79}, "dipole_e_Å": 1.38}, {"state": "the path's end", "is": "a minimum", "energy_eV": -1.68, "lengths_Å": {"O162–Hf30": 2.12, "H161–F148": 0.95, "H161–O168": 1.77, "F148–Hf30": 2.42}, "stiff_vibrations_per_cm": [1341, 1526, 3592], "bonded_neighbours_Å": {"Hf30": "F117 2.06, F109 2.06, F134 2.08, F128 2.10, F139 2.12, F148 2.42, O168 2.06, O162 2.12", "F148": "H161 0.95, Hf30 2.42", "H161": "F148 0.95", "O162": "C163 1.28, Hf30 2.12", "O168": "C166 1.31, Hf30 2.06"}, "bader_charges_e": {"Hf30": 2.91, "F148": -0.74, "H161": 0.75, "O162": -1.24, "O168": -1.26}, "gap_eV": {"r²SCAN+rVV10": 3.68, "HSE06-D3(BJ)": 4.6}, "dipole_e_Å": 1.2, "other_bonds_since_the_reactants": "Hf30–O168 formed"}, {"state": "the surface after the step", "is": "a minimum", "lengths_Å": {"O162–Hf30": 2.1}, "stiff_vibrations_per_cm": [1332, 1521], "bonded_neighbours_Å": {"Hf30": "O168 1.99, O162 2.10, F109 2.05, F117 2.07, F128 2.07, F134 2.08, F139 2.10", "O162": "C163 1.28, Hf30 2.10", "O168": "C166 1.30, Hf30 1.99"}, "bader_charges_e": {"Hf30": 2.9, "O162": -1.24, "O168": -1.24}, "gap_eV": {"r²SCAN+rVV10": 3.58, "HSE06-D3(BJ)": 4.49}, "band_edges_from_the_vacuum_eV": {"r²SCAN+rVV10": {"highest_filled": -7.09, "lowest_empty": -3.5}, "HSE06-D3(BJ)": {"highest_filled": -7.59, "lowest_empty": -3.1}}, "dipole_e_Å": 1.07, "other_bonds_since_the_reactants": "Hf30–O168 formed"}, {"state": "the leaving gas", "is": "a molecule of HF", "lengths_Å": {"H161–F148": 0.92}, "stiff_vibrations_per_cm": [4093], "bonded_neighbours_Å": {"F148": "H161 0.92", "H161": "F148 0.92"}, "bader_charges_e": {"F148": -0.72, "H161": 0.72}, "homo_lumo_gap_eV": {"r²SCAN+rVV10": 9.74, "HSE06-D3(BJ)": 10.74}}]}, "structures": {"about": "Positions in Å of the reacting groups and the atoms that hold them, with the vacuum along +z. The minima and saddles are r²SCAN+rVV10's. The slab is periodic in its plane, so two bonded atoms may be printed a cell apart.", "the path's start": "Hf30 4.16 6.51 17.96; F109 5.48 5.91 16.34; F117 3.88 4.44 18.00; F128 5.88 7.79 17.95; F134 3.58 8.33 17.14; F139 2.95 6.06 16.24; F148 2.44 6.50 18.76; H161 3.56 8.88 19.56; O162 5.39 5.75 19.48; C163 6.07 6.12 20.48; C164 7.14 5.19 20.93; C165 5.88 7.35 21.14; C166 4.97 8.31 20.78; C167 4.86 9.63 21.44; O168 4.13 8.08 19.78; H169 8.05 5.44 20.36; H170 6.87 4.16 20.69; H171 7.37 5.31 21.99; H172 6.54 7.58 21.97; H173 5.48 9.69 22.32; H174 3.82 9.84 21.70; H175 5.18 10.40 20.72", "the saddle": "Hf30 4.23 6.50 17.85; F109 5.41 5.99 16.24; F117 3.74 4.52 18.16; F128 5.79 7.92 17.97; F134 3.56 8.31 17.09; F139 2.92 6.04 16.26; F148 2.27 6.69 18.68; H161 2.90 7.17 19.64; O162 5.83 5.61 18.96; C163 6.39 5.79 20.09; C164 7.62 5.01 20.37; C165 5.86 6.66 21.09; C166 4.68 7.33 20.99; C167 4.08 8.16 22.06; O168 4.00 7.30 19.86; H169 8.34 5.19 19.57; H170 7.38 3.95 20.34; H171 8.07 5.28 21.32; H172 6.42 6.75 22.01; H173 4.64 8.11 22.98; H174 3.05 7.84 22.24; H175 4.03 9.20 21.71", "the path's end": "Hf30 4.26 6.48 17.87; F109 5.41 6.00 16.22; F117 3.66 4.54 18.20; F128 5.79 7.92 17.98; F134 3.50 8.30 17.19; F139 2.91 6.05 16.29; F148 1.95 6.61 18.58; H161 2.20 7.00 19.41; O162 5.88 5.54 18.86; C163 6.42 5.74 19.99; C164 7.66 4.97 20.27; C165 5.90 6.63 20.95; C166 4.70 7.29 20.83; C167 4.18 8.22 21.86; O168 3.92 7.13 19.80; H169 8.42 5.24 19.54; H170 7.46 3.91 20.15; H171 8.06 5.17 21.26; H172 6.48 6.79 21.85; H173 4.85 8.30 22.72; H174 3.20 7.90 22.19; H175 4.06 9.21 21.40"}, "notes_on_the_results": {"doubts": ["This path leaves the surface 0.10 eV above its lowest form, so its reaction energy, and any rise to its products, overstate what the exchange has to cost."]}, "run_times": ["search for a molecule's low forms with the learned potential OrbMol-v2, 2 runs (2 to 15 atoms): 16 to 105 s each on 8 vCPUs (AMD EPYC).", "search for the step's paths with the learned potential PET-MAD and D3(BJ) (175 atoms): 11,226 s on 16 vCPUs (AMD EPYC).", "r²SCAN+rVV10 relaxation, with the learned potential PET-MAD choosing the steps, 12 runs (160 to 175 atoms): 63 to 354 s each on 16 vCPUs (AMD EPYC, Intel Xeon).", "r²SCAN+rVV10 single point, with a search for lower electronic states, 15 runs (160 to 175 atoms): 126 to 561 s each on 16 vCPUs (AMD EPYC, Intel Xeon).", "r²SCAN+rVV10 relaxation of a molecule in the DFT code, with the learned potential PET-MAD choosing the steps, 3 runs (2 to 15 atoms): 15 to 29 s each on 8 vCPUs (AMD EPYC).", "r²SCAN+rVV10 single point of a molecule in the DFT code, with a search for lower electronic states, 5 runs (2 to 15 atoms): 14 to 48 s each on 8 vCPUs (AMD EPYC).", "r²SCAN+rVV10 search for saddles and their ends in the DFT code, with the learned potential PET-MAD choosing the steps (175 atoms): 2,366 s on 16 vCPUs (AMD EPYC).", "rev-vdW-DF2 single point of a molecule in the DFT code, with a search for lower electronic states, 4 runs (2 to 15 atoms): 14 to 31 s each on 8 vCPUs (AMD EPYC).", "RPBE single point of a molecule in the DFT code, with a search for lower electronic states, 4 runs (2 to 15 atoms): 8 to 18 s each on 8 vCPUs (AMD EPYC).", "HSE06-D3(BJ) single point of a molecule in the DFT code, with a search for lower electronic states, 3 runs (2 to 15 atoms): 13 to 35 s each on 8 vCPUs (AMD EPYC).", "ωB97M-V single point of a molecule in the DFT code, with a search for lower electronic states, 3 runs (2 to 15 atoms): 36 to 111 s each on 8 vCPUs (AMD EPYC).", "rev-vdW-DF2 single point, with a search for lower electronic states, 3 runs (160 to 173 atoms): 76 to 121 s each on 16 vCPUs (AMD EPYC).", "RPBE single point, with a search for lower electronic states, 3 runs (160 to 173 atoms): 57 to 80 s each on 16 vCPUs (AMD EPYC).", "HSE06-D3(BJ) single point, with a search for lower electronic states (160 atoms): 26 s on one H100.", "ωB97M-V single point, with a search for lower electronic states, 3 runs (160 to 173 atoms): 65 to 98 s each on one H200.", "rev-vdW-DF2 single points on 4 structures in the DFT code, with a search for lower electronic states (175 atoms): 560 s on 16 vCPUs (AMD EPYC).", "RPBE single points on 4 structures in the DFT code, with a search for lower electronic states (175 atoms): 459 s on 16 vCPUs (AMD EPYC).", "HSE06-D3(BJ) single points on 4 structures in the DFT code, with a search for lower electronic states (175 atoms): 120 s on one H200.", "ωB97M-V single points on 4 structures in the DFT code, with a search for lower electronic states (175 atoms): 354 s on one H200.", "r²SCAN+rVV10 force constants by finite differences in the DFT code, 5 runs (160 to 175 atoms): 487 to 1,475 s each on 16 vCPUs (AMD EPYC).", "r²SCAN+rVV10 force constants by finite differences in the DFT code, 2 runs (2 to 15 atoms): 41 to 205 s each on 8 vCPUs (AMD EPYC).", "search for bound states with the learned potential PET-MAD and D3(BJ) (175 atoms): 633 s on 16 vCPUs (AMD EPYC).", "HSE06-D3(BJ) single point, with a search for lower electronic states, 2 runs (160 to 173 atoms): 29 to 31 s each on one H200.", "search for low forms with the learned potential PET-MAD and D3(BJ) (173 atoms): 1,876 s on 16 vCPUs (Intel Xeon).", "r²SCAN+rVV10 relaxation of a molecule in the DFT code, with the learned potential OrbMol-v2 choosing the steps, 2 runs (2 to 15 atoms): 12 to 28 s each on 16 vCPUs (AMD EPYC).", "HSE06-D3(BJ) single point of a molecule in the DFT code, with a search for lower electronic states (15 atoms): 13 s on one H200.", "ωB97M-V single point of a molecule in the DFT code, with a search for lower electronic states (15 atoms): 21 s on one H200."]}